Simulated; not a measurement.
{"formula": "CaRu2Ge2", "space_group": "I4/mmm", "property": "phonon spectrum", "method": {"name": "harmonic phonons by finite displacements in r²SCAN", "program": "The DFT code for the forces and phonopy 4.13 for the interpolation, with our own scripts for the force constants and sums", "known_error": "In our tests on crystals that r²SCAN makes metals without moments, the entropy at 298 K was typically 2% from the measured one and at worst 13% too low (13 crystals), the highest optical frequency at Γ, without any longitudinal shift, typically 4% and at worst 14% (14), and the zone's boundary wasn't tested."}, "notes": ["The force constants are from frozen waves at 10 distinct wavevectors, on a superlattice that is at least 12 Å across.", "The electrons are smeared by 0.15 eV, which weakens any anomaly that comes from the Fermi surface.", "The sums over the modes are given whether or not the crystal survives to each temperature, and leave out anharmonicity, thermal expansion and the electrons' part.", "The k-points can move a metal's low modes far: in our tests a denser mesh raised one by half in one metal, and made a large imaginary one real in another.", "An instability that the Fermi surface causes between the calculated wavevectors could be missed, as could a weak one to a uniform strain.", "The Debye temperature is that of a Debye spectrum with the same mean frequency, and can lie far from the usual one, which rests on the sound waves.", "The dispersion's lines are in the reciprocal axes of the conventional cell, and run from Γ up to the wave that doubles the primitive cell. A point with * is interpolated, which is least sure for the lowest branches, and can make a real mode imaginary.", "Wavevectors q are in the reciprocal axes of the conventional cell."], "caution": "The crystal's structure or ground state is in some doubt; see the notes after the results.", "values": {"has_imaginary_modes": false, "highest_frequency_cm-1": 285, "optical_frequencies_at_gamma_cm-1": [130, 130, 145, 145, 154, 180, 215, 246, 275, 275, 284, 284], "frequencies_at_zone_boundary_cm-1": {"q = (0, 0, 1)": [66, 66, 117, 118, 118, 145, 145, 161, 162, 190, 255, 277, 277, 285, 285], "q = (1/2, 0, 1/2)": [79, 109, 114, 116, 146, 151, 162, 173, 188, 238, 246, 258, 262, 277, 277], "q = (1/2, 1/2, 0)": [83, 104, 130, 139, 145, 147, 156, 182, 183, 244, 246, 246, 251, 267, 268]}, "dispersion_cm-1": {"(ζ, 0, 0)": {"ζ = 0": [0, 0, 0, 130, 130, 145, 145, 154, 180, 215, 246, 275, 275, 284, 284], "ζ = 1/4*": [53, 60, 94, 131, 146, 147, 153, 158, 177, 225, 245, 270, 274, 276, 283], "ζ = 1/2": [94, 104, 106, 118, 145, 151, 158, 175, 189, 242, 243, 256, 265, 277, 277], "ζ = 3/4*": [87, 94, 101, 122, 142, 152, 157, 159, 165, 205, 257, 271, 275, 277, 283], "ζ = 1": [66, 66, 117, 118, 118, 145, 145, 161, 162, 190, 255, 277, 277, 285, 285]}, "(ζ, ζ, 0)": {"ζ = 0": [0, 0, 0, 130, 130, 145, 145, 154, 180, 215, 246, 275, 275, 284, 284], "ζ = 1/8*": [38, 42, 73, 131, 144, 145, 147, 157, 177, 221, 245, 273, 273, 281, 284], "ζ = 1/4": [72, 79, 118, 127, 145, 156, 160, 170, 172, 229, 244, 267, 268, 271, 280], "ζ = 3/8*": [89, 100, 122, 129, 144, 159, 160, 176, 183, 237, 243, 252, 257, 270, 273], "ζ = 1/2": [83, 104, 130, 139, 145, 147, 156, 182, 183, 244, 246, 246, 251, 267, 268]}, "(0, 0, ζ)": {"ζ = 0": [0, 0, 0, 130, 130, 145, 145, 154, 180, 215, 246, 275, 275, 284, 284], "ζ = 1/4*": [22, 22, 39, 129, 129, 145, 145, 158, 177, 212, 248, 275, 275, 284, 284], "ζ = 1/2": [42, 42, 74, 126, 126, 146, 146, 164, 170, 204, 253, 276, 276, 285, 285], "ζ = 3/4*": [59, 59, 104, 121, 121, 145, 145, 164, 164, 195, 255, 277, 277, 285, 285], "ζ = 1": [66, 66, 117, 118, 118, 145, 145, 161, 162, 190, 255, 277, 277, 285, 285]}}, "density_of_states": {"bin_width_cm-1": 20, "percent_of_modes": [0, 0, 1, 3, 6, 9, 8, 17, 12, 4, 2, 4, 12, 19, 4]}, "mean_frequency_cm-1": 184, "mean_frequency_by_element_cm-1": {"Ca": 149, "Ru": 182, "Ge": 203}, "debye_temperature_of_the_mean_frequency_K": 353, "widest_gap_cm-1": 0, "zero_point_energy_meV_per_atom": 34.2, "vibrational_free_energy_meV_per_atom": {"50 K": 34, "100 K": 31, "200 K": 15, "298 K": -13, "600 K": -138, "1000 K": -364}, "vibrational_entropy_J_per_K_mol_atoms": {"50 K": 2.3, "100 K": 9.2, "200 K": 21.9, "298 K": 30.8, "600 K": 47.6, "1000 K": 60.2}, "isochoric_heat_capacity_J_per_K_mol_atoms": {"50 K": 5.6, "100 K": 14.5, "200 K": 21.3, "298 K": 23.2, "600 K": 24.5, "1000 K": 24.8}, "isochoric_specific_heat_at_298_K_J_per_g_K": 0.299, "mean_on_site_force_constant_N_per_m": {"Ca": 54, "Ru": 228, "Ge": 199}, "rms_displacement_along_one_axis_at_298_K_Å": {"Ca": 0.098, "Ru": 0.067, "Ge": 0.072}, "rms_displacement_along_one_axis_at_0_K_Å": {"Ca": 0.054, "Ru": 0.034, "Ge": 0.038}, "rms_displacement_by_axis_at_298_K_Å": {"Ca": {"c": 0.096, "perpendicular to c": 0.098}, "Ru": {"c": 0.073, "perpendicular to c": 0.064}, "Ge": {"c": 0.079, "perpendicular to c": 0.068}}}, "structure": {"cell": {"a": 4.259, "c": 9.948}, "sites": [["Ca", "2a", 0, 0, 0], ["Ru", "4d", 0, 0.5, 0.25], ["Ge", "4e", 0, 0, 0.3662]], "relaxed_in": "r²SCAN", "starting_structure": "a calculated one from the Materials Project"}, "ground_state": {"method": "r²SCAN", "program": "dft", "energy_above_hull_meV_per_atom": 0, "magnetic_order": "none"}, "notes_on_the_results": {"notes": ["The zone's boundary is listed only where a wave doubles the cell. The softest mode there has 64% of its kinetic energy on Ru and 36% on Ge, and moves the atoms mostly perpendicular to c. Ru moves furthest.", "The spectrum has no gap wider than 6 cm⁻¹.", "The remaining notes are on the crystal's structure and ground state.", "Learned potentials relaxed some other structures of this formula and put them higher, and DFT didn't calculate them, so one may still be lower."]}, "run_times": {"this_property": ["r²SCAN single point (5 atoms, 1,024 k-points): 15 s on 4 vCPUs (AMD EPYC).", "r²SCAN single point, 35 runs: from 15 s (5 atoms, 1,024 k-points) to 89 s (20 atoms, 256 k-points) on 16 vCPUs (AMD EPYC), summing to 29 min.", "phonopy, phonon spectrum and thermal properties from given force constants (5 atoms): 1 s on 4 vCPUs (AMD EPYC).", "phonopy, phonon density of states from given force constants (5 atoms): 2 s on 4 vCPUs (AMD EPYC).", "phonopy, phonon dispersion from given force constants (5 atoms): 2 s on 4 vCPUs (AMD EPYC).", "Together these used 7.8 vCPU-hours."]}}